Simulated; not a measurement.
{"formula": "BiF5", "space_group": "C2/c", "property": "relaxed structure and formation energy", "method": {"name": "r²SCAN+rVV10", "program": "dft", "known_error": "On crystals of molecules or chains in our tests, it missed measured formation enthalpies by 0.07 eV per atom and volumes by 3% on average; but in 131 F-rich crystals, r²SCAN+rVV10, mostly without a U, made every volume smaller than the measured one, by 6% on average. Its competing phases and elements may have used any of our builds. Put on one zero, their energies agreed within 0.13 meV per atom in nine of ten, but about one magnetic run in fifty ended in another state."}, "notes": ["The values with spin–orbit coupling rest on a further run, with no atom moved. All the others leave it out. In our tests on four compounds of Pb, formation energies lay 0.12 eV per atom below measured enthalpies on average without the coupling, and 0.03 below with it.", "The hull is built from a list of measured and predicted phases of these elements, in the same method. Most of those were relaxed by a learned potential and then loosely by DFT, which in a few left the potential's cell as it was.", "Without spin–orbit coupling, which lowers free atoms of Tl, Pb, Bi and Po, the cohesive energy is too high.", "A label such as F1 counts that element's sites, in the structure's order.", "The formation energy is relative to rhombohedral Bi and F₂ molecules.", "The gap of a halide in r²SCAN+rVV10 is typically 25 to 35% too narrow, by our tests."], "caution": "Some of these results are doubtful; see the notes after them.", "structure": {"cell": {"a": 9.681, "b": 4.891, "c": 7.96, "beta": 115.15}, "sites": [["Bi", "4a", 0, 0, 0], ["F", "4e", 0, 0.1624, 0.25], ["F", "8f", 0.0953, 0.3296, 0.9542], ["F", "8f", 0.2026, 0.1582, 0.6457]], "relaxed_in": "r²SCAN+rVV10", "before_relaxation": {"source": "a calculated one from the Alexandria database", "space_group": "C2/c", "cell": {"a": 9.503, "b": 6.202, "c": 8.341, "beta": 116.36}, "sites": [["Bi", "4a", 0, 0, 0], ["F", "4e", 0, 0.1051, 0.25], ["F", "8f", 0.0709, 0.2941, 0.9654], ["F", "8f", 0.2252, 0.0936, 0.6372]]}}, "values": {"formation_energy_eV_per_atom": -1.973, "energy_above_hull_meV_per_atom": 7, "cohesive_energy_eV_per_atom": 3.14, "band_gap_eV": 2.79, "gap_is_direct": false, "least_direct_gap_eV": 2.85, "density_g_per_cm3": 5.92, "volume_Å3_per_atom": 14.22, "magnetic_order": "none", "formation_energy_with_spin_orbit_eV_per_atom": -1.888, "band_gap_with_spin_orbit_eV": 2.83, "least_direct_gap_with_spin_orbit_eV": 2.89, "dimensions_of_bonding": 1, "is_polar": false, "nearest_neighbours_Å": {"Bi–F": 1.96}, "neighbours": {"Bi": "6 F (2 at 1.96, 2 at 1.97 and 2 at 2.14 Å) [BiF₆ octahedron, angles 87 to 93°]", "F1": "2 Bi at 2.14 Å (136° apart)", "F2": "1 Bi at 1.97 Å", "F3": "1 Bi at 1.96 Å"}, "shortest_distances_of_other_pairs_Å": {"Bi–Bi": 3.98}, "lowest_mixture_of_other_formulas": [{"formula": "Bi4F15", "space_group": "R-3c", "share_of_atoms": 0.792, "formation_energy_eV_per_atom": -2.326, "structure_is_by_analogy": true}, {"formula": "F2", "space_group": "Cmce", "share_of_atoms": 0.208, "formation_energy_eV_per_atom": -0.092, "structure_is_from": "the Materials Project"}], "energy_above_that_mixture_meV_per_atom": -113}, "measured": ["Measured on BiF5 (tetragonal, I4/m): density 5.4 g/cm³.", "Measured on BiF5 (I4/m): density 5.55 g/cm³ (298 K).", "Measured on BiF5 (I4/m): density 5400 kg/m³ (298 K).", "Measured on BiF5 (I4/m): volume 15.26 Å³/atom (diffraction)."], "notes_on_the_results": {"notes": ["DFT reaches this structure both by itself and after a learned potential has taken the relaxation's first steps. No distortion of lower symmetry was looked for, except any that an order of spins or orbitals brings, so the crystal may be unstable against one.", "The crystal's relaxation moved far from the starting structure.", "Through its 6 F, Bi shares corners with 2 Bi (Bi–F–Bi 136°).", "The strongest bonds, judged by their lengths, form chains, and the shortest contact between those is F–F at 2.78 Å.", "The crystal lies 7 meV per atom above another structure of this formula, a measured one (COD 1537392) in space group I4/m. That structure has a formation energy of −1.980 eV per atom and 14.0 Å³ per atom, and is listed with 6 atoms in its primitive cell. On its own mesh of k-points, that structure's gap is 2.7 eV in r²SCAN+rVV10.", "No moments survive from a start with parallel spins.", "The band gap is indirect, from the zone-boundary point k = (0.5, 0.5, 0) to Γ. The least direct gap lies at Γ. Here k is in the reciprocal axes of the conventional cell."]}, "run_times": {"relaxation_and_ground_state": ["The learned potential PET-MAD, first guess at the structure, which DFT may not use (12 atoms): 19 s on 4 vCPUs (AMD EPYC).", "r²SCAN+rVV10 single point, 3 runs (12 atoms): from 8 s (48 k-points) to 14 s (48 k-points, spin-polarised) on 4 vCPUs (AMD EPYC), summing to 35 s.", "r²SCAN+rVV10 relaxation, 4 runs (12 atoms): from 6 s (48 k-points, 6 steps) to 9 s (240 k-points, 2 steps) on 16 vCPUs (AMD EPYC), summing to 31 s.", "r²SCAN+rVV10 single point with band energies (12 atoms, 60 k-points, bands at 135 k-points): 8 s on 16 vCPUs (AMD EPYC).", "r²SCAN+rVV10 single point with band energies (12 atoms, 60 k-points, bands at 45 k-points): 10 s on 4 vCPUs (AMD EPYC).", "r²SCAN+rVV10+SOC single point with band energies (12 atoms, 48 k-points, bands at 11 k-points): 10 s on 16 vCPUs (AMD EPYC).", "Together these used 17 vCPU-minutes."]}}